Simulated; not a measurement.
{"formula": "HfMnRh6", "space_group": "P4/mmm", "property": "plasma frequency and Fermi velocity", "method": {"name": "r²SCAN", "program": "The DFT code and BoltzTraP2 26.3.1", "known_error": "In our tests on 28 metals, its plasma frequencies missed the measured ones by 13% in the median and were mostly too high, most of all in the magnets Fe and FeSn, at 1.7 and 2.6 times the measured."}, "notes": ["BoltzTraP2 interpolated the bands from 3978 irreducible k-points. The sums over the Fermi surface are at 300 K, without spin–orbit coupling. The plasma frequency is Drude's, unscreened. All electrons are taken to have one mean free path λ, which isn't calculated. Correlations that make electrons heavier are left out.", "These are the figures of the magnetic order that is given, and can change much with that order.", "The remaining notes are on the crystal's structure and ground state.", "r²SCAN can give a metal moments that are too large, or that the real one lacks, and can choose the wrong order."], "values": {"plasma_frequency_eV": 4.01, "rms_fermi_velocity_1e5_m_per_s": 3.16, "resistivity_times_mean_free_path_1e-16_ohm_m2": 10.9, "lowest_plasma_frequency_eV": 3.9, "highest_plasma_frequency_eV": 4.2, "resistivity_times_mean_free_path_along_best_axis_1e-16_ohm_m2": 9.69, "resistivity_times_mean_free_path_along_worst_axis_1e-16_ohm_m2": 11.6}, "structure": {"cell": {"a": 5.475, "c": 3.851}, "sites": [["Hf", "1a", 0, 0, 0], ["Mn", "1c", 0.5, 0.5, 0], ["Rh", "2f", 0, 0.5, 0], ["Rh", "4k", 0.2567, 0.2567, 0.5]], "relaxed_in": "r²SCAN", "starting_structure": "a calculated one from the Alexandria database"}, "ground_state": {"method": "r²SCAN", "program": "dft", "energy_above_hull_meV_per_atom": 19, "magnetic_order": "antiferromagnetic"}, "notes_on_the_results": {"notes": ["The plasma frequency is 3.90 eV in the ab plane and 4.20 along c, with a root mean square of 4.01. On their own k-mesh, these sums have 0.89 states per eV and atom at the Fermi level.", "The resistivity times λ is 11.6 × 10⁻¹⁶ Ω m² in the ab plane and 9.69 along c, with a harmonic mean of 10.9."]}, "run_times": {"this_property": ["r²SCAN single point with band energies, 33 runs (16 atoms, 400 k-points, spin-polarised): from 33 s (bands at 42 k-points) to 84 s (bands at 306 k-points) on 16 vCPUs, summing to 35 min.", "BoltzTraP2, band interpolation and Boltzmann transport, 5 runs (16 atoms, 28 bands): from 6 s (42 irreducible k-points) to 32 s (1,485 irreducible k-points) on 4 vCPUs (AMD EPYC), summing to 58 s.", "BoltzTraP2, band interpolation and Boltzmann transport (16 atoms, 28 bands, 3,978 irreducible k-points): 3.0 min on 32 vCPUs (AMD EPYC).", "Together these used 11 vCPU-hours."]}}